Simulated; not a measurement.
{"formula": "CuScF5", "space_group": "C2/c", "property": "refractive index and optical absorption", "method": {"name": "r²SCAN by independent particles, moved to HSE06's gap, without excitons, local fields, phonons or spin–orbit coupling", "program": "dft", "known_error": "We have no test on magnets, and in our tests on 54 other crystals with direct gaps over 1.2 eV, it missed the refractive index measured below the gap by 3% on average."}, "notes": ["The onsets share the error of HSE06's gap. In our tests on 44 magnetic insulators of 3d metals, HSE06 missed the measured gap, mostly an edge of absorption, by 0.7 eV on average, and was usually too wide.", "Coordinates of k are in the reciprocal axes of the conventional cell.", "The remaining notes are on the crystal's structure and ground state.", "r²SCAN can choose the wrong magnetic order, or give one to a crystal that really has none."], "caution": "Some of these results are doubtful; see the notes after them.", "structure": {"cell": {"a": 8.229, "b": 6.948, "c": 6.753, "beta": 111.52}, "sites": [["Cu", "4a", 0, 0, 0], ["Sc", "4e", 0, 0.445, 0.25], ["F", "4e", 0, 0.1321, 0.25], ["F", "8f", 0.015, 0.3335, 0.9582], ["F", "8f", 0.2394, 0.0494, 0.6353]], "relaxed_in": "r²SCAN", "starting_structure": "a calculated one from the Alexandria database"}, "values": {"refractive_index_at_long_wavelengths": 1.49, "electronic_permittivity": 2.23, "refractive_index_at_589_nm": 1.5, "refractive_index_at_589_nm_by_polarisation": {"along b": 1.47, "at 28° from c": 1.51, "at 49° from a": 1.52}, "birefringence_at_long_wavelengths": 0.046, "birefringence_at_589_nm": 0.05, "abbe_number": 73, "onset_of_direct_absorption_at_1_per_μm_eV": 5.22, "onset_above_band_gap_eV": 0.06, "onset_of_direct_absorption_at_10_per_μm_eV": 6.22, "direct_absorption_at_589_nm_per_μm": 0, "efficiency_of_an_ideal_solar_cell_0.5_μm_thick_by_direct_absorption_percent": 0.0}, "ground_state": {"method": "r²SCAN", "program": "dft", "energy_above_hull_meV_per_atom": 33, "magnetic_order": "antiferromagnetic"}, "notes_on_the_results": {"notes": ["Every transition is moved up by 3.38 eV, which makes the least direct gap 5.15 eV, as in HSE06. That is also its band gap.", "The transition across r²SCAN's least direct gap, at the zone-boundary point k = (0.5, 0.5, 0), is forbidden or nearly so: its Kane energy 2|p|²/m is under 0.01 eV. No transition at that point up to 3.0 eV higher has a mean Kane energy of 1 eV.", "Some polarisation reaches 1 per μm at 5.18 eV, but from 5.35 to 5.84 eV none does, and only at 5.90 eV do they all. The first polarisation lies along b and the last along b, 0° apart. In between, the strongest absorption falls back to 0.00 per μm, at 5.53 eV.", "Up to 12 eV, the mean ε₂, smoothed by 0.1 eV, has 5 peaks, of which the lowest in energy and the most prominent are 0.51 at 6.3 eV, 0.42 at 6.8 eV, 1.4 at 9.5 eV and 1.3 at 10.3 eV.", "The shift exceeds the gap that it corrects, so the strength of the absorption near the edge is uncertain. Where that absorption is strong, the index is uncertain too, even at long wavelengths. In a magnet one shift for all transitions is crude, and those within an ion's own shell, which colour many such crystals, are missing.", "A weaker band lies below the main absorption, and the onset at 1 per μm may be either's.", "The remaining notes are on the crystal's structure and ground state.", "Without a U, the gap in r²SCAN of a compound with moments on an open d shell can be several times too narrow."]}, "run_times": {"this_property": ["HSE06 single point with band energies (14 atoms, 45 k-points, bands at 11 k-points, spin-polarised): 47 s on 16 vCPUs (AMD EPYC).", "r²SCAN single point with independent-particle optics, 2 runs (14 atoms, 243 k-points, spin-polarised): 46 s (1 k-point for the optics, 30 empty bands) and 7.3 min (51 empty bands, k·p interpolation between the k-points) on 16 vCPUs (AMD EPYC).", "Together these used 2.4 vCPU-hours."]}}